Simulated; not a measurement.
{"material": "Pnma HfSi(001) on P4₂/mnm TaO₂(110)", "family": "joints between two conductors", "design": {"substrate": "TaO2", "film": "HfSi", "fit": 1}, "method": "One abrupt interface between two stoichiometric slabs in vacuum, at 0 K, with the film strained to the substrate. Indices are on the axes of each space group's standard setting. Each crystal was relaxed beforehand in r²SCAN+rVV10 in VASP. The learned potential PET-MAD ranked its faces and endings, and with D3 chose the arrangement, and but for magnetic metals and some other magnets set the film's thinning and inner displacements and each slab's far face, which DFT holds as they are. r²SCAN+rVV10 in our DFT code (PAW, 480 eV, dipole correction) relaxed up to 6 Å on each side of the interface, and the same atoms of each slab alone, for up to three pairs of endings. The values are those of the pair with the highest work of separation less the cost of its two cuts, which is the potential's less what the bare slabs gain in DFT.", "check_against_measurements": {"summary": "The works were compared with published values for 30 pairs. The 6 pairs of solid elements, whose values rest on estimated surface energies, were 0.27 J/m² off (root mean square), but the 24 of a metal on a carbide, nitride or boride, mostly measured as liquid drops and then raised by 28% (the median by which the solid metals' calculated surface energies exceed their liquids' measured surface tensions), were 1.3 J/m² too high on average, and their differences hardly beat predicting none (1.15 against 1.26 J/m²). The work functions of 41 faces, nearly all of elements, were 0.31 eV off, and 0.11 eV too low on average. Works between other compounds, and the distance, are unchecked. About a fifth of the library was added after this comparison: most of its magnets, ordered alloys and semimetals, every crystal of over 24 atoms, and those with Pr, Nd or a noble gas.", "properties": {"work of separation": {"bar": "missed, with an error in a change of 1.18 J/m², against a bar of 0.45 and 1.44 for predicting no change", "least_change_taken_as_resolved": "1.45 J/m²"}, "contact potential": {"bar": "missed, with an error in a change of 0.41 eV, against a bar of 0.30 and 0.82 for predicting no change", "least_change_taken_as_resolved": "0.45 eV"}}}, "warnings": ["Nothing tests how far the two crystals would react in time, or whether this interface could be grown. Other faces, endings or oxygen contents can give very different values."], "substrate": {"formula": "TaO2", "space_group": "P4_2/mnm", "lattice_lengths_A": [4.948, 4.948, 2.853], "face": "(110)", "cells_in_the_ending": 1, "outer_planes_before_relaxing": "O, Ta₂O₂ at 1.5 Å", "on_the_relaxed_bare_face": "each element's outermost atom lies at a depth of 0.0 Å for O and 1.1 Å for Ta", "bare_work_function_eV": 3.68}, "film": {"formula": "HfSi", "space_group": "Pnma", "lattice_lengths_A": [6.853, 3.761, 5.218], "face": "(001)", "cells_in_the_ending": 1, "outer_planes_before_relaxing": "HfSi, HfSi at 1.3 Å, HfSi at 2.6 Å", "on_the_relaxed_bare_face": "each element's outermost atom lies at a depth of 0.0 Å for Si and 0.1 Å for Hf", "note": "The lattice lengths are the unstrained crystal's, and the bare levels the strained film's.", "bare_work_function_eV": 3.83}, "fit": "3 cells of HfSi(001) on 4 of TaO₂(110), with [100] along [1-10], in 79.9 Å² and 156 atoms; the film is strained by +2.1% and +1.2% in the plane and −0.6% along its normal", "values": {"work_of_separation_J_per_m2": 2.03, "shortest_distance_across_A": 2.0, "contact_potential_eV": 0.15}, "standard_errors": {}, "definitions": {"work_of_separation_J_per_m2": "The energy to part the interface into two relaxed slabs, with the film still strained.", "shortest_distance_across_A": "The shortest distance between an atom of the substrate and one of the film.", "contact_potential_eV": "The film's work function less the substrate's, on the bare faces that join."}, "search": ["the learned potential PET-MAD, with D3's dispersion, relaxed 32 placings, and has a work of separation of 2.14 J/m² for this one", "TaO₂ ends, before relaxing and in one cell of its face, in O, Ta₂O₂ at 1.5 Å", "HfSi ends, before relaxing and in one cell of its face, in HfSi, HfSi at 1.3 Å, HfSi at 2.6 Å"], "other_endings": [], "bonding": "shortest distance across 2.00 Å (Hf–O, the film's atom first); contacts within 1.17 times their covalent radii and 0.7 Å of both atoms' shortest: Hf–O 8.8 per nm² at 2.00–2.42 Å, Si–Ta 6.3 per nm² at 2.54–2.86 Å", "structure": {"cell_A": [[0.0, 6.998, 0.0], [-11.414, 0.0, 0.0], [0.0, 0.0, 40.32]], "symbols": "O Ta Ta O O O O Ta Ta O O O O Ta Ta O O O O Ta Ta O O O O Ta Ta O O O O Ta Ta O O O O Ta Ta O O O O Ta Ta O O O O Ta Ta O O O O Ta Ta O O O O Ta Ta O O O O Ta Ta O O O O Ta Ta O O O O Ta Ta O O O O Ta Ta O O O O Ta Ta O O O Hf Si Si Hf Hf Si Si Hf Hf Si Si Hf Hf Si Si Hf Hf Si Si Hf Hf Si Si Hf Hf Si Si Hf Hf Si Si Hf Hf Si Si Hf Hf Si Si Hf Hf Si Si Hf Hf Si Si Hf Hf Si Si Hf Hf Si Si Hf Hf Si Si Hf", "substrate_atoms": 96, "positions_from_the_learned_potential_A": [[-8.56, 0.0, 7.11], [-8.55, 3.49, 8.68], [-7.13, 6.99, 8.36], [-7.13, 2.08, 8.24], [-7.13, 4.9, 8.22], [-8.56, 6.99, 9.85], [-8.56, 3.5, 10.52], [-8.56, 7.0, 11.99], [-7.13, 3.5, 12.07], [-7.13, 5.49, 11.93], [-7.14, 1.5, 11.93], [-8.56, 3.5, 13.52], [-8.56, 0.0, 14.01], [-8.65, 3.5, 15.51], [-7.18, 6.99, 15.57], [-7.15, 2.04, 15.5], [-7.14, 4.96, 15.49], [-8.52, 6.97, 17.11], [-8.46, 3.56, 17.49], [-8.54, 0.04, 19.31], [-6.98, 3.57, 18.91], [-7.14, 5.5, 18.97], [-7.17, 1.58, 18.8], [-8.58, 3.42, 20.16], [-5.7, 0.0, 7.11], [-5.7, 3.49, 8.68], [-4.27, 6.99, 8.36], [-4.27, 2.08, 8.24], [-4.27, 4.9, 8.22], [-5.7, 6.99, 9.85], [-5.71, 3.5, 10.52], [-5.71, 7.0, 11.99], [-4.28, 3.5, 12.07], [-4.28, 5.49, 11.93], [-4.28, 1.5, 11.93], [-5.71, 3.5, 13.52], [-5.71, 0.0, 14.01], [-5.64, 3.49, 15.47], [-4.16, 6.99, 15.59], [-4.32, 1.95, 15.47], [-4.31, 5.03, 15.51], [-5.69, 0.01, 17.01], [-5.61, 3.5, 17.46], [-5.85, 0.1, 19.05], [-4.26, 3.76, 18.95], [-4.3, 5.66, 19.07], [-4.3, 1.45, 19.21], [-5.65, 3.38, 20.37], [-2.85, 0.0, 7.11], [-2.84, 3.49, 8.68], [-1.42, 6.99, 8.36], [-1.42, 2.08, 8.24], [-1.42, 4.9, 8.22], [-2.85, 6.99, 9.85], [-2.85, 3.5, 10.52], [-2.85, 7.0, 11.99], [-1.42, 3.5, 12.07], [-1.43, 5.49, 11.93], [-1.43, 1.5, 11.93], [-2.85, 3.5, 13.52], [-2.85, 0.0, 14.01], [-2.95, 3.49, 15.47], [-1.48, 6.99, 15.56], [-1.45, 2.04, 15.48], [-1.47, 4.96, 15.51], [-2.83, 0.05, 17.16], [-2.91, 3.41, 17.46], [-2.69, 0.08, 19.22], [-1.58, 3.63, 18.93], [-1.33, 5.54, 19.0], [-1.34, 1.61, 19.12], [-2.9, 3.26, 20.39], [-11.41, 0.0, 7.11], [-11.4, 3.49, 8.68], [-9.98, 6.99, 8.36], [-9.98, 2.08, 8.24], [-9.98, 4.9, 8.22], [-11.41, 6.99, 9.85], [-0.0, 3.5, 10.52], [-0.0, 7.0, 11.99], [-9.99, 3.5, 12.07], [-9.99, 5.49, 11.93], [-9.99, 1.5, 11.93], [0.0, 3.5, 13.52], [0.0, 0.0, 14.01], [-11.35, 3.49, 15.5], [-9.85, 7.0, 15.6], [-10.02, 1.96, 15.49], [-10.04, 5.04, 15.48], [-0.02, 0.03, 16.99], [-0.15, 3.53, 17.49], [-11.36, 0.06, 19.04], [-10.02, 3.55, 18.78], [-9.95, 5.52, 18.88], [-9.94, 1.54, 18.75], [-11.4, 3.45, 20.19], [-8.49, 5.39, 33.11], [-10.39, 3.58, 33.21], [-10.39, 0.15, 32.21], [-8.49, 2.13, 32.0], [-10.39, 4.61, 30.66], [-8.48, 6.56, 30.64], [-8.48, 3.04, 29.47], [-10.39, 1.09, 29.43], [-8.48, 5.58, 28.11], [-10.39, 3.62, 28.03], [-10.39, 0.12, 26.89], [-8.48, 2.08, 26.82], [-10.39, 4.59, 25.53], [-8.48, 6.55, 25.45], [-8.49, 3.06, 24.34], [-10.39, 1.07, 24.19], [-8.49, 5.61, 22.92], [-10.39, 3.63, 22.92], [-10.36, 0.1, 21.53], [-8.51, 2.11, 21.76], [-0.88, 5.39, 33.11], [-2.78, 3.58, 33.21], [-2.78, 0.15, 32.21], [-0.88, 2.13, 32.0], [-2.78, 4.61, 30.66], [-0.88, 6.56, 30.64], [-0.88, 3.04, 29.47], [-2.78, 1.09, 29.43], [-0.88, 5.58, 28.11], [-2.78, 3.62, 28.03], [-2.78, 0.12, 26.89], [-0.88, 2.08, 26.82], [-2.78, 4.58, 25.53], [-0.88, 6.55, 25.46], [-0.87, 3.04, 24.3], [-2.77, 1.09, 24.21], [-0.8, 5.62, 22.96], [-2.76, 3.69, 22.93], [-2.75, 6.95, 21.77], [-0.96, 2.01, 21.5], [-4.68, 5.39, 33.11], [-6.58, 3.58, 33.21], [-6.58, 0.15, 32.21], [-4.68, 2.13, 32.0], [-6.58, 4.61, 30.66], [-4.68, 6.56, 30.64], [-4.68, 3.04, 29.47], [-6.58, 1.09, 29.43], [-4.68, 5.58, 28.11], [-6.58, 3.62, 28.03], [-6.58, 0.12, 26.89], [-4.68, 2.08, 26.82], [-6.57, 4.59, 25.53], [-4.68, 6.55, 25.46], [-4.68, 3.05, 24.29], [-6.58, 1.08, 24.19], [-4.74, 5.62, 22.98], [-6.6, 3.64, 22.93], [-6.63, 0.11, 21.56], [-4.51, 1.97, 21.5]], "relaxed_positions_A": [[-8.56, 0.0, 7.11], [-8.55, 3.49, 8.68], [-7.13, 6.99, 8.36], [-7.13, 2.08, 8.24], [-7.13, 4.9, 8.22], [-8.56, 6.99, 9.85], [-8.56, 3.5, 10.52], [-8.56, 7.0, 11.99], [-7.13, 3.5, 12.07], [-7.13, 5.49, 11.93], [-7.14, 1.5, 11.93], [-8.56, 3.5, 13.52], [-8.56, 0.0, 14.01], [-8.73, 3.51, 15.5], [-7.2, 7.01, 15.56], [-7.16, 2.04, 15.49], [-7.15, 4.98, 15.46], [-8.52, 6.98, 17.13], [-8.39, 3.57, 17.39], [-8.55, 0.02, 19.38], [-7.19, 3.55, 18.94], [-7.08, 5.5, 18.9], [-7.14, 1.55, 18.78], [-8.61, 3.5, 20.37], [-5.7, 0.0, 7.11], [-5.7, 3.49, 8.68], [-4.27, 6.99, 8.36], [-4.27, 2.08, 8.24], [-4.27, 4.9, 8.22], [-5.7, 6.99, 9.85], [-5.71, 3.5, 10.52], [-5.71, 7.0, 11.99], [-4.28, 3.5, 12.07], [-4.28, 5.49, 11.93], [-4.28, 1.5, 11.93], [-5.71, 3.5, 13.52], [-5.71, 0.0, 14.01], [-5.69, 3.51, 15.53], [-4.13, 7.02, 15.58], [-4.4, 1.95, 15.43], [-4.36, 5.06, 15.51], [-5.69, 0.02, 17.0], [-5.63, 3.5, 17.52], [-5.83, 0.09, 18.97], [-4.2, 3.73, 18.94], [-4.32, 5.64, 19.08], [-4.3, 1.37, 19.28], [-5.66, 3.34, 20.29], [-2.85, 0.0, 7.11], [-2.84, 3.49, 8.68], [-1.42, 6.99, 8.36], [-1.42, 2.08, 8.24], [-1.42, 4.9, 8.22], [-2.85, 6.99, 9.85], [-2.85, 3.5, 10.52], [-2.85, 7.0, 11.99], [-1.42, 3.5, 12.07], [-1.43, 5.49, 11.93], [-1.43, 1.5, 11.93], [-2.85, 3.5, 13.52], [-2.85, 0.0, 14.01], [-2.99, 3.5, 15.48], [-1.47, 7.02, 15.56], [-1.47, 2.02, 15.46], [-1.49, 4.97, 15.54], [-2.83, 0.05, 17.17], [-2.91, 3.28, 17.44], [-2.64, -0.01, 19.27], [-1.57, 3.6, 18.92], [-1.26, 5.5, 18.87], [-1.3, 1.55, 19.19], [-2.89, 3.13, 20.41], [-11.41, 0.0, 7.11], [-11.4, 3.49, 8.68], [-9.98, 6.99, 8.36], [-9.98, 2.08, 8.24], [-9.98, 4.9, 8.22], [-11.41, 6.99, 9.85], [-0.0, 3.5, 10.52], [-0.0, 7.0, 11.99], [-9.99, 3.5, 12.07], [-9.99, 5.49, 11.93], [-9.99, 1.5, 11.93], [0.0, 3.5, 13.52], [0.0, 0.0, 14.01], [-11.37, 3.5, 15.54], [-9.84, 7.01, 15.6], [-10.08, 1.95, 15.45], [-10.1, 5.07, 15.47], [0.01, 0.07, 17.02], [-0.15, 3.44, 17.5], [-11.33, 0.02, 19.03], [-9.96, 3.51, 18.81], [-9.91, 5.47, 18.87], [-9.87, 1.54, 18.78], [-11.43, 3.44, 20.25], [-8.51, 5.38, 33.17], [-10.41, 3.57, 33.27], [-10.4, 0.14, 32.27], [-8.5, 2.12, 32.06], [-10.41, 4.59, 30.71], [-8.5, 6.55, 30.7], [-8.5, 3.03, 29.53], [-10.4, 1.08, 29.49], [-8.5, 5.57, 28.17], [-10.41, 3.61, 28.09], [-10.41, 0.11, 26.95], [-8.5, 2.07, 26.88], [-10.41, 4.56, 25.59], [-8.5, 6.53, 25.48], [-8.5, 3.03, 24.4], [-10.41, 1.06, 24.25], [-8.51, 5.57, 22.96], [-10.43, 3.61, 22.99], [-10.33, 0.14, 21.56], [-8.51, 2.13, 21.82], [-0.9, 5.38, 33.17], [-2.8, 3.57, 33.27], [-2.8, 0.14, 32.27], [-0.9, 2.12, 32.06], [-2.8, 4.59, 30.71], [-0.89, 6.55, 30.7], [-0.89, 3.03, 29.53], [-2.8, 1.08, 29.49], [-0.89, 5.57, 28.17], [-2.8, 3.61, 28.09], [-2.8, 0.11, 26.95], [-0.89, 2.07, 26.88], [-2.8, 4.55, 25.57], [-0.9, 6.53, 25.48], [-0.89, 3.03, 24.37], [-2.8, 1.08, 24.25], [-0.81, 5.6, 22.97], [-2.79, 3.69, 22.97], [-2.78, 6.96, 21.8], [-1.01, 2.08, 21.52], [-4.7, 5.38, 33.17], [-6.6, 3.57, 33.27], [-6.6, 0.14, 32.27], [-4.7, 2.12, 32.06], [-6.6, 4.59, 30.71], [-4.7, 6.55, 30.7], [-4.7, 3.03, 29.53], [-6.6, 1.08, 29.49], [-4.7, 5.57, 28.17], [-6.6, 3.61, 28.09], [-6.6, 0.11, 26.95], [-4.7, 2.07, 26.88], [-6.59, 4.57, 25.58], [-4.69, 6.53, 25.49], [-4.7, 3.02, 24.35], [-6.6, 1.06, 24.25], [-4.78, 5.62, 22.98], [-6.59, 3.61, 22.98], [-6.7, 0.11, 21.56], [-4.54, 2.02, 21.5]], "largest_force_eV_per_A": 0.074}, "run_times": ["structure search with the learned potential PET-MAD and D3 (156 atoms): 187 s on 16 vCPUs (Intel Xeon).", "r²SCAN+rVV10 relaxation of a slab in our DFT code, 3 runs (60 to 156 atoms): 103 to 508 s each on 16 vCPUs (Intel Xeon).", "r²SCAN+rVV10 single point of a slab in our DFT code (156 atoms): 320 s on 60 vCPUs (AMD EPYC).", "r²SCAN+rVV10 single point of a slab in our DFT code, 2 runs (60 to 96 atoms): 155 to 178 s each on 16 vCPUs (Intel Xeon)."]}